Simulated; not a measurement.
{"formula": "CuFeO2", "space_group": "R-3m", "property": "magnetocrystalline anisotropy and orbital moments", "method": {"name": "r²SCAN with spin–orbit coupling, in the projected form, by second variation", "program": "dft", "known_error": "On insulators with first-row d³ or high-spin d⁵ ions in our tests, it missed the measured anisotropy by up to 0.35 meV per magnetic atom. On eight of those in the DFT code, second variation missed by up to 0.13 meV, which was half of that crystal's measured value, and gave the wrong sign for one with a tiny anisotropy. r²SCAN has no unique form for spins that can tilt. On 60 random magnets with small cells, in the DFT code but with older PAW data and coarser k-meshes, the spin–orbit part in its multicollinear form, which we trust less, differed from the projected form's by a median of 21%, and had the other sign for 6. In the projected form, second variation came within 10% of self-consistent runs for 56 of the 58 of those that had both."}, "notes": ["These values belong to the calculated collinear order, which may well not be the real one, and another order would have others.", "None of the insulators with first-row d³ or high-spin d⁵ ions that we set against measurement had a measured anisotropy over 0.3 meV per magnetic atom. Where the calculated one was larger, PBE and r²SCAN have differed by as much as a factor of two or three.", "The anisotropy is for 0 K, and includes the dipolar energy. We haven't tested the orbital moments against measurements.", "The remaining notes are on the crystal's structure and ground state.", "r²SCAN binds monovalent Cu in oxides too weakly against divalent Cu and the metal, by about 0.1 eV for each Cu atom in our test against measurement. So it makes Cu₂O unstable against CuO and Cu, though the real one is stable.", "In our tests on oxides, the gap in r²SCAN with a U missed measured ones by 0.5 eV on average, and was about as often too wide as too narrow.", "r²SCAN+U can choose the wrong magnetic order, or give one to a crystal that really has none."], "caution": "The crystal's structure or ground state is in some doubt; see the notes after the results.", "structure": {"cell": {"a": 3.039, "c": 17.134}, "sites": [["Cu", "3a", 0, 0, 0], ["Fe", "3b", 0, 0, 0.5], ["O", "6c", 0, 0, 0.1066]], "relaxed_in": "r²SCAN+U (U = 2.5 eV on Fe)", "starting_structure": "a measured one from the Crystallography Open Database"}, "values": {"anisotropy_constant_MJ_per_m3": 0.73, "anisotropy_energy_meV_per_magnetic_atom": 0.21, "easy_axis": "[1 2 −4]", "hard_axis": "[0.50 1 0.01]", "direction_is_clear_of_the_known_error": false, "orbital_moments_μB": {"spins along [1 2 −4]": {"Fe": 0.024}, "spins along a": {"Fe": 0.017}}}, "measured": ["The measured direction of the moments is along c (quoted by Chakraborty and Dasgupta, arXiv:1801.00093, 2018).", "A measured direction is that of the real order, which may not be the calculated one, and can change with temperature."], "ground_state": {"method": "r²SCAN+U", "program": "dft", "energy_above_hull_meV_per_atom": 12, "magnetic_order": "antiferromagnetic"}, "notes_on_the_results": {"notes": ["In the calculated order, spins are opposed in 1/3 of the Fe–Fe pairs at 3.04 Å. The real crystal's pattern can be another.", "Spin–orbit coupling is added to the collinear state by second variation. In r²SCAN the spin moments within atomic spheres are Fe ±3.89; O ±0.28 and ±0.10 μB. This calculation leaves out the U, so its moments and gap differ from the ground state's. Without spin–orbit coupling, and on a rough k-mesh, the gap is about 0.5 eV.", "The easiest direction comes out as [1 2 −4]. Spins along a cost 0.207 meV per magnetic atom more, and along [0.50 1 0.01], the hardest, 0.366. The barrier between the first two is K = 0.73 MJ/m³. In our tests on insulators semilocal functionals have missed by as much as this K, so which direction is easiest is in some doubt. The order has less symmetry than the crystal, and this is for the domain whose spins are reversed by the shortest step along [110] and kept by that along a.", "In meV per magnetic atom, the energy along a less that along [1 2 −4] is made of +0.343 from spin–orbit coupling in second variation and −0.136 from the dipolar fields between the atoms (without a sample's shape). Half the change in each element's spin–orbit energy is Cu +0.136, Fe +0.187, O +0.020. That splits what two elements cause together equally between them, and would add up to the first part if second order were exact.", "Orbital moments are means over a site's atoms, projected on orthogonalised (Löwdin) atomic orbitals, in second variation, and positive where parallel to the atom's spin.", "The dipolar part is summed over the spin density of the run without spin–orbit coupling. It leaves out each atom's field on itself, taking an atom to be all the points that lie nearest to it. With touching spheres as the atoms, it would be −0.129 meV per magnetic atom, in place of −0.136.", "In its projected form, r²SCAN sees the spin density only along the direction that is being tested, so a tilt of the spins away from that direction has no exchange field.", "The finest k-mesh has 864 points, with a smearing of 0.05 eV. The directions are compared by their free energies at that smearing. The PAW data and the cutoff, of 594 eV, are the defaults of the DFT code.", "The remaining notes are on the crystal's structure and ground state.", "In its magnetic order, a distortion strains the crystal by up to 0.2%, which is averaged out in the structure that is given."]}, "run_times": {"this_property": ["r²SCAN single point (16 atoms, 108 k-points, spin-polarised): 45 s on 4 vCPUs (Intel Xeon).", "NumPy and SciPy, dipolar sum over the spin density: 12 s on 4 vCPUs (Intel Xeon).", "r²SCAN single point with force-theorem magnetic anisotropy, continued from the converged state (16 atoms, 108 k-points, 864-point k-mesh for the non-self-consistent bands, spin-polarised): 6.0 min on 4 vCPUs (Intel Xeon).", "Together these used 28 vCPU-minutes."]}}